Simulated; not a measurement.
{"property": "capture of carriers at a defect's level", "host": "Hf₀.₅Zr₀.₅O₂ in hafnia's polar orthorhombic form, with Hf and Zr in alternate (001) planes", "formula": "HfZrO4", "space_group": "Pc", "defect": "La on a site of Hf next to Y on a site of Hf", "symbol": "La_Hf–Y_Hf", "level": "(-1/-2)", "series": ["Capture at the levels of La_Hf–Y_Hf in Hf₀.₅Zr₀.₅O₂ in hafnia's polar orthorhombic form, with Hf and Zr in alternate (001) planes", "Capture at the (-1/-2) level of La_Hf in Hf₀.₅Zr₀.₅O₂ in hafnia's polar orthorhombic form, with Hf and Zr in alternate (001) planes, alone and with a neighbouring defect", "Capture at the (-1/-2) level of Y_Hf in Hf₀.₅Zr₀.₅O₂ in hafnia's polar orthorhombic form, with Hf and Zr in alternate (001) planes, alone and with a neighbouring defect"], "method": "Every value is calculated by DFT, and not measured, in our plane-wave PAW DFT code. Each is under its method's name: the screened hybrid HSE06; DD-r²SCAN, which is r²SCAN with a share of 1/ε∞ = 0.205 of unscreened exact exchange; the middle-range hybrid HISS; or plain r²SCAN, whose gap is too narrow. The cell has 144 sites, on r²SCAN's lattice, with one mean-value k-point and smooth cutoffs centred on 510 eV (HSE06 and HISS) and 540 eV (DD-r²SCAN and r²SCAN). Each charge's start came from a search of many sites, shapes and spins in r²SCAN and HSE06, on an earlier build. HSE06 relaxed those starts. To find two states that a downhill path joins, one charge's structure is then given the other charge and relaxed. Each method relaxed both states at those spins, and followed each along the line through the minima, with closed shells kept unpolarised. Lower electronic states were searched for at both minima's structures, and not at the other points. The points take a looser SCF tolerance than the default, which moved a test's energy by under 0.2 meV. Where the carrier leaves its orbital on the defect, the difference of the two curves is extended as a straight line. Levels have Kumagai and Oba's correction (Phys. Rev. B 89, 195205), and count from that method's own band edges. The ions beyond the cell are added, as a second vibration that a point charge displaces, to the relaxation energies, Huang–Rhys factors, light, barriers and cross-sections. Cross-sections follow Alkauskas, Yan and Van de Walle (Phys. Rev. B 90, 075202), on each method's anharmonic curves. All take HSE06's electron–phonon coupling with the bands within 26 meV of the edge, uncorrected for the cell's charge, and a point charge's Sommerfeld factor at HSE06's harmonic mean mass. That analysis is by our own code. There is no spin–orbit coupling, dispersion term, vibrational entropy or narrowing of the gap by vibrations.", "lab_check": {"result": "This kind missed most of the marks that were set before it was compared with measurements. Only its levels passed. The figures are HSE06's, mostly for Si, Ge and GaN, and no gate oxide or silicon nitride was checked.", "levels": "Passed in HSE06 and DD-r²SCAN, and missed in the other two. 55 of 57 were found, and missed by 0.13 eV on average (10% of the gap), and by up to 0.67. DD-r²SCAN's missed by 0.13, HISS's by 0.18 and r²SCAN's by 0.28. Differences within a host missed by 0.14 eV, which is 90% of their mean size, though those over 0.2 eV had the right sign in 93% of pairs. The only three in oxides (Ga₂O₃ and ZnO) were all about 0.4 eV too shallow (34 to 71% of their depth). HSE06's gaps of GaN and AlN are 8% too narrow, and the other hybrids' 5 to 16% too wide. Oxides' gaps may be further off.", "relaxation_energies": "Missed. 20 were too large by 0.17 eV on average (53% of the measured mean), as an offset and not a factor, and the other hybrids' were larger still. In GaN about 0.07 eV of that comes from how the measured ones are defined. Changes within a host were good to 28%, and those over 0.1 eV had the right sign in 96% of pairs. Ten phonon energies were 37% too low, largely as they leave out the ions beyond the cell.", "light": "Missed. All 16 energies were too low, by 0.45 eV on average (17%; DD-r²SCAN's missed by 12% and HISS's by 11%) and by up to 1.3 in ZnO, though changes over 0.2 eV within a host all had the right sign. Ten widths in GaN were within 11% on average, but their order was unreliable.", "cross_sections": "Missed badly. 30 of 44 got a value. The 16 that release under three times their relaxation energy were off by a median factor of 10, and by up to 10⁵. The other 14 were off by a median factor of about 6,000, and by up to 10¹⁰ or more, nearly all too low, as were all 7 at attractive centres.", "barriers": "Missed. The cross-sections' own had a value for only 11, which missed by 0.02 eV on average, or as much as their size. Of the 16 classical barriers on the curves, 8 were under 0.1 eV, and the rest were 0.12 to 2.3 eV. So a high barrier or a small cross-section here doesn't show that the real capture is slow."}, "known_error": "A random sample, of 69 levels of 25 defects, was repeated in HSE06 in a cell about twice as large, at one k-point. In gaps over 2 eV the levels moved by 0.3% of the gap on average, the relaxation energies by 1.5% of their mean and the barriers by 5% of theirs. In narrower gaps those were 1.3%, 7% and 27%, the last mostly in a few cases. Cross-sections typically moved under twofold, but at worst by over 10⁵ (in Ge). By the later, fuller set of those repeats, about one in nine distances between the minima, and one in seven Huang–Rhys factors, moved by 10% or more. Searching 26 crossings in all coordinates changed their barriers by about 20% of their mean, and lowered 5 by over 0.1 eV. In a small cell, VASP's HSE06 repeated 172 sums of the two relaxation energies to 0.3% of their mean in the wider gaps, and to 0.5% in the narrower. In one more it ended in another electronic state, and was 55% higher. A barrier that rests on an extended curve is rough. Searching 61 defects again, with three times the random moves, found a lower state at 7 of their 183 stable charges (4%).", "definitions": "Q is the mass-weighted distance along the straight line from the higher charge's minimum (x = 0) to the lower's (x = 1). A charge's relaxation energy is its energy at the other's structure above its own minimum. Its phonon energy is from the cell's curvature along Q about that minimum, and its Huang–Rhys factor counts the phonons in its relaxation. A barrier on the curves is the least classical energy at which the two states meet, with the carrier at its band's edge. Tunnelling or a crossing off the line can make a real activation energy far lower, and a repulsive centre's field adds to it. Marcus's is (released − λ)²/4λ, for the mean relaxation energy λ, where the two are within twofold. A capture is inverted if it releases more than the final charge's relaxation energy. Light's energies are vertical ones, between the level and that band's edge. They're given where they lie in the gap and both charges keep the carrier on the defect, and don't show that it glows. A width is at half height, for a Gaussian. It takes one vibration along the line for all those in the cell, and so is narrower than they would give wherever soft and stiff ones both take part. A cross-section is for direct capture by many phonons alone, into one final structure, and is the coefficient over √(3kT/m), with the density-of-states mass. It leaves out capture through excited or hydrogen-like states, other vibrations, Auger capture and light, so a real one can be far larger. The carrier is taken to be in its band, though many oxides trap holes by themselves. A host's atom between the sites, with an empty site beside it, has sometimes just swung aside by about 1 Å, with its bonds whole. A small v is a vacancy.", "notes_with_values_in_HSE06_unless_they_name_another_method": ["In this host HSE06 traps a hole with no defect, about 0.35 eV from its band's edge. So a defect binds one only by as much as its level is deeper than that.", "Some of these results are doubtful; see the notes after them."], "band_gap_eV": {"HSE06": 5.62, "DD-r²SCAN": 6.33, "HISS": 6.49, "r²SCAN": 4.47}, "level_above_valence_band_eV": {"HSE06": 0.98, "DD-r²SCAN": 1.34, "HISS": 1.42, "r²SCAN": 0.37}, "distance_between_the_minima_u½Å": {"HSE06": 2.91, "DD-r²SCAN": 2.91, "HISS": 2.97, "r²SCAN": 2.55}, "longest_move_of_an_atom_Å": {"HSE06": 0.3, "DD-r²SCAN": 0.31, "HISS": 0.33, "r²SCAN": 0.26}, "part_of_each_relaxation_energy_from_ions_beyond_the_cell_eV": 0.29, "states": [{"charge": -1, "net_spin_μB": 1, "structure_in_HSE06": "One La lies on a 7-fold site of Hf, with 8 O at 2.29 to 2.98 Å. One Y lies on a 7-fold site of Hf, with 8 O at 2.15 to 2.94 Å. Those two atoms are 3.73 Å apart.", "relaxation_is_a_rough_one_from_an_extended_curve_in": "HSE06, DD-r²SCAN and r²SCAN", "relaxation_energy_eV": {"HSE06": 1.11, "DD-r²SCAN": 1.2, "HISS": 1.32, "r²SCAN": 0.78}, "phonon_energy_meV": {"HSE06": 32, "DD-r²SCAN": 33, "HISS": 35, "r²SCAN": 27}, "Huang_Rhys_factor": {"HSE06": 29.0, "DD-r²SCAN": 31.0, "HISS": 33.0, "r²SCAN": 22.0}}, {"charge": -2, "net_spin_μB": 0, "structure_in_HSE06": "One La lies on a 7-fold site of Hf, with 8 O at 2.19 to 3.00 Å. One Y lies on a 7-fold site of Hf, with 7 O at 2.17 to 2.34 Å. Those two atoms are 3.71 Å apart.", "relaxation_energy_eV": {"HSE06": 1.56, "DD-r²SCAN": 1.6, "HISS": 1.71, "r²SCAN": 1.19}, "phonon_energy_meV": {"HSE06": 34, "DD-r²SCAN": 35, "HISS": 35, "r²SCAN": 33}, "Huang_Rhys_factor": {"HSE06": 41.0, "DD-r²SCAN": 41.0, "HISS": 44.0, "r²SCAN": 31.0}}], "electron_capture": {"reaction": "La_Hf–Y_Hf(-1) + e⁻ → La_Hf–Y_Hf(-2)", "centre": "repulsive", "energy_released_eV": {"HSE06": 4.64, "DD-r²SCAN": 4.99, "HISS": 5.07, "r²SCAN": 4.1}, "Marcus's_barrier_eV": {"HSE06": 2.04, "DD-r²SCAN": 2.3, "HISS": 2.09, "r²SCAN": 2.45}, "emitted_light_eV": {"HSE06": 3.08, "DD-r²SCAN": 3.39, "HISS": 3.37, "r²SCAN": 2.9}, "its_width_at_0_K_eV": {"HSE06": 0.65, "DD-r²SCAN": 0.66, "HISS": 0.68, "r²SCAN": 0.6}, "absorbed_light_that_frees_the_carrier_eV": {"HISS": 6.39}, "direct_multiphonon_cross_section_at_300_K_cm²": {"HSE06": "under 1e-24", "DD-r²SCAN": "under 1e-24", "HISS": "under 1e-24", "r²SCAN": "under 1e-24"}, "in_HSE06": {"coupling_eV_per_u½Å": 0.027, "coupling_taken_at": "La_Hf–Y_Hf(-1)", "Sommerfeld_factor_at_300_K": 0.015}}, "hole_capture": {"reaction": "La_Hf–Y_Hf(-2) + h⁺ → La_Hf–Y_Hf(-1)", "centre": "attractive", "energy_released_eV": {"HSE06": 0.98, "DD-r²SCAN": 1.34, "HISS": 1.42, "r²SCAN": 0.37}, "barrier_rests_on_an_extended_curve_in": "HSE06, DD-r²SCAN, HISS and r²SCAN", "barrier_on_the_curves_eV": {"HSE06": 0.0, "DD-r²SCAN": 0.0, "HISS": 0.0, "r²SCAN": 0.06}, "Marcus's_barrier_eV": {"HSE06": 0.02, "DD-r²SCAN": 0.0, "HISS": 0.0, "r²SCAN": 0.1}, "emitted_light_eV": {"HISS": 0.1}, "absorbed_light_that_frees_the_carrier_eV": {"HSE06": 2.54, "DD-r²SCAN": 2.94, "HISS": 3.13, "r²SCAN": 1.56}, "doubts_on_the_cross_section": "A value over 1.7e-14 cm² passes what s-wave scattering allows at 300 K, so it only shows that the capture is very fast.", "direct_multiphonon_cross_section_at_300_K_cm²": {"HSE06": 6.7e-13, "DD-r²SCAN": 7e-13, "HISS": 8.1e-13, "r²SCAN": 8e-14}, "its_range_among_the_hybrids_in_decades": 0.1, "in_HSE06": {"coupling_eV_per_u½Å": 0.039, "coupling_taken_at": "La_Hf–Y_Hf(-1)", "Sommerfeld_factor_at_300_K": 18.0, "coefficient_at_300_K_cm³_per_s": 5e-06, "cross_section_cm²": {"150 K": 1.5e-12, "450 K": 4e-13}, "its_activation_energy_near_300_K_eV": -0.03}}, "agreement_between_methods": {"the_level_lies": {"in the gap's lower half": "HSE06, DD-r²SCAN, HISS and r²SCAN"}, "the_lower_barrier_on_the_curves_is": {"the hole's": "HSE06, DD-r²SCAN, HISS and r²SCAN"}, "the_electron's_capture_is": {"inverted": "HSE06, DD-r²SCAN, HISS and r²SCAN"}, "the_hole's_capture_is": {"not inverted": "HSE06 and r²SCAN", "inverted": "DD-r²SCAN and HISS"}, "range_of_λ_among_the_hybrids_as_percent_of_its_mean": 13}, "atoms_in_HSE06": {"orbital_that_takes_the_carrier": "By Löwdin's projections at x = 0.5 and one k-point, which can make like atoms differ, it has 43% on O3 (mostly p), 28% on O10 (mostly p) and 6% on La1 (mostly p), and 4% on the half of the atoms that is furthest from the defect.", "bonds_and_near_distances_that_change_most_Å_from_-1_to_-2": ["O3–O10 2.13 → 2.50", "O13–Y1 2.938 → 3.163", "Zr1–O10 2.189 → 2.057", "Zr2–O3 2.072 → 1.958", "O15–Zr2 2.165 → 2.273", "La1–O3 2.292 → 2.194", "O1–Y1 2.147 → 2.208"], "columns": "atom | place at x = 0, in Å from the defect's middle | move to x = 1, in Å | moments at x = 0 and 1, in μB | Bader charges likewise", "nearest_atoms": ["La1 | 1.36 -1.28 -0.03 | 0.01 -0.04 0.01 | 0.05 0.00 | 2.19 2.17", "Y1 | -1.36 1.28 0.03 | 0.12 0.05 -0.10 | 0.00 0.00 | 2.26 2.26", "O3 | 0.60 0.73 -0.85 | -0.07 -0.26 -0.14 | 0.51 0.00 | -1.03 -1.36", "O5 | -0.04 -2.53 1.30 | -0.01 -0.02 0.02 | 0.00 0.00 | -1.37 -1.37", "O7 | 3.33 -0.31 -0.88 | 0.02 -0.01 -0.01 | 0.00 0.00 | -1.36 -1.36", "O9 | 2.08 -0.34 2.02 | 0.00 -0.01 0.01 | 0.00 0.00 | -1.35 -1.35", "O12 | 2.75 -2.79 1.28 | 0.03 -0.04 0.03 | 0.01 0.00 | -1.37 -1.38", "Zr1 | -1.54 3.67 -2.60 | 0.03 0.00 0.00 | 0.02 0.00 | 2.73 2.73", "Zr2 | 1.18 1.36 -2.74 | -0.06 -0.03 0.09 | 0.00 0.00 | 2.71 2.71", "O14 | 0.58 5.31 -0.77 | 0.04 0.09 0.04 | 0.02 0.00 | -1.38 -1.38"]}, "curves_in_HSE06": {"columns": "x | Q in u½Å | the cell's energy in eV above its own minimum, of La_Hf–Y_Hf(-1) | of La_Hf–Y_Hf(-2). Brackets mark a point that the curve leaves out, as one charge's electrons are changing their state there or before it, and a dash one that wasn't obtained.", "points": ["-1.41 | -4.09 | 2.604 | (7.678)", "-1.06 | -3.08 | 1.414 | 5.723", "-0.72 | -2.08 | 0.619 | 3.940", "-0.38 | -1.10 | 0.163 | 2.487", "0.00 | 0.00 | 0.000 | 1.276", "0.25 | 0.73 | 0.063 | 0.705", "0.50 | 1.46 | 0.235 | 0.308", "0.75 | 2.18 | 0.482 | 0.076", "1.00 | 2.91 | (0.726) | 0.000", "1.34 | 3.90 | (0.938) | 0.134", "1.72 | 5.01 | – | 0.593", "2.11 | 6.15 | – | 1.393", "2.53 | 7.37 | – | 2.594"]}, "host_crystal": {"primitive_cell_Å": ["0.0000 5.0511 0.0000", "-0.0077 0.0000 5.0781", "5.2654 0.0000 -0.0080"], "supercell_matrix": [[-2, 1, -1], [1, -2, -1], [-1, -2, 1]], "nearest_image_Å": 12.5, "means_over_directions_in_r²SCAN": {"optical_permittivity": 4.88, "static_permittivity": 23.6, "mean_longitudinal_optical_phonon_meV": 83}, "masses_of_one_band_and_valley_in_HSE06": {"electron": {"density_of_states": 1.8, "harmonic_mean": 1.8}, "hole": {"density_of_states": 2.5, "harmonic_mean": 1.7}}}, "notes_on_the_results": {"notes_with_values_in_HSE06_unless_they_name_another_method": ["La_Hf–Y_Hf(-1) is never the lowest charge (a negative U), by at least 0.24 eV: 0 and -2 are equal at 1.17 eV from the valence band's edge.", "This La_Hf–Y_Hf(-2) lies 0.04 eV above the lowest that was found at that charge. The level between the two charges' lowest states is at 0.93 eV from the valence band's edge.", "In the search for starts this pair at -2 lay above its separated parts at every Fermi level, so there it isn't bound, and would last only while they can't move."]}, "run_times": ["HSE06 relaxation and search for lower electronic states in our DFT code, 3 runs (144 atoms): 28 to 44 s each on one H100.", "HSE06 in our DFT code: both charges' relaxations, the points of both curves, and the searches for lower electronic states (144 atoms): 213 s on one H100.", "HSE06 relaxation of the perfect supercell, and band edges in the primitive cell, in our DFT code (144 atoms): 24 s on one H200.", "HSE06 electron–phonon couplings with the band edges in our DFT code (144 atoms): 152 s on one H100.", "DD-r²SCAN in our DFT code: both charges' relaxations, the points of both curves, and the searches for lower electronic states (144 atoms): 300 s on one H100.", "DD-r²SCAN relaxation of the perfect supercell, and band edges in the primitive cell, in our DFT code (144 atoms): 24 s on one H200.", "HISS in our DFT code: both charges' relaxations, the points of both curves, and the searches for lower electronic states (144 atoms): 297 s on one H100.", "HISS relaxation of the perfect supercell, and band edges in the primitive cell, in our DFT code (144 atoms): 34 s on one H200.", "r²SCAN in our DFT code: both charges' relaxations, the points of both curves, and the searches for lower electronic states (144 atoms): 763 s on 32 vCPUs (Intel Xeon 6975P-C).", "r²SCAN relaxation of the perfect supercell, and band edges in the primitive cell, in our DFT code (144 atoms): 17 s on 32 vCPUs (AMD EPYC)."]}